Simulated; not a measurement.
{"formula": "KZnAs", "space_group": "P-6m2", "property": "relaxed structure and formation energy", "method": {"name": "r²SCAN+rVV10", "program": "dft", "known_error": "On compounds with a large volume per atom in our tests, it missed measured formation enthalpies by 0.06 eV per atom and volumes by 1.7% on average. Its competing phases and elements may have used any of our builds. Put on one zero, their energies agreed within 0.13 meV per atom in nine of ten, but about one magnetic run in fifty ended in another state."}, "notes": ["A learned potential took the relaxation's first steps, and DFT finished it. No distortion of lower symmetry was looked for, except any that an order of spins or orbitals brings, so the crystal may be unstable against one.", "The hull is built from a list of measured and predicted phases of these elements, in the same method. Most of those were relaxed by a learned potential and then loosely by DFT, which in a few left the potential's cell as it was.", "The formation energy is relative to bcc K, hcp Zn and grey As.", "A real form can lie above another if it is made at high pressure or temperature. DFT can also misrank two forms, as r²SCAN puts rutile above anatase, and hcp Co above bcc."], "caution": "Some of these results are doubtful; see the notes after them.", "structure": {"cell": {"a": 4.185, "c": 5.116}, "sites": [["K", "1a", 0, 0, 0], ["Zn", "1d", "1/3", "2/3", 0.5], ["As", "1f", "2/3", "1/3", 0.5]], "relaxed_in": "r²SCAN+rVV10", "before_relaxation": {"source": "a calculated one from the Materials Project", "space_group": "P-6m2", "cell": {"a": 4.202, "c": 5.169}, "sites": [["K", "1a", 0, 0, 0], ["Zn", "1d", "1/3", "2/3", 0.5], ["As", "1f", "2/3", "1/3", 0.5]]}}, "values": {"formation_energy_eV_per_atom": -0.582, "energy_above_hull_meV_per_atom": 10, "cohesive_energy_eV_per_atom": 2.47, "band_gap_eV": 0.75, "gap_is_direct": false, "least_direct_gap_eV": 0.86, "density_g_per_cm3": 3.84, "volume_Å3_per_atom": 25.86, "magnetic_order": "none", "dimensions_of_bonding": 3, "is_polar": false, "nearest_neighbours_Å": {"Zn–As": 2.42, "K–Zn": 3.52}, "neighbours": {"K": "6 Zn at 3.52 Å, 6 As at 3.52 Å and 6 K at 4.19 Å [distorted KAs₆ trigonal prism]", "Zn": "3 As at 2.42 Å and 6 K at 3.52 Å [ZnAs₃ trigonal plane]", "As": "3 Zn at 2.42 Å and 6 K at 3.52 Å [AsZn₃K₆ tricapped trigonal prism]"}, "lowest_mixture_of_other_formulas": [{"formula": "K2Zn5As4", "space_group": "Cmcm", "share_of_atoms": 0.611, "formation_energy_eV_per_atom": -0.442, "structure_is_from": "the Materials Project"}, {"formula": "K4ZnAs2", "space_group": "R-3m", "share_of_atoms": 0.389, "formation_energy_eV_per_atom": -0.571, "structure_is_from": "the Materials Project"}], "energy_above_that_mixture_meV_per_atom": -90}, "measured": ["Measured on KZnAs (P63/mmc): volume 26.43 Å³/atom (diffraction)."], "notes_on_the_results": {"notes": ["Through its 3 As, Zn shares corners with 6 Zn (Zn–As–Zn 120°). That count leaves out K.", "The crystal lies 10 meV per atom above another structure of this formula, a measured one (COD 7221178) in space group P6_3/mmc. That structure has a formation energy of −0.592 eV per atom and 25.7 Å³ per atom, and is listed with 6 atoms in its primitive cell. On its own mesh of k-points, that structure's gap is 0.9 eV in r²SCAN+rVV10 (a full calculation, which looks between those k-points, may find it up to 1 eV narrower, or closed).", "The relaxed crystal is itself among the listed phases, one from the Materials Project, and the Materials Project or the COD lists a sample in its space group.", "No moments survive from a start with parallel spins.", "The band gap is indirect, from A to Γ. The least direct gap lies at Γ.", "At its size, the gap in r²SCAN+rVV10 is typically 20 to 40% too narrow, by our tests, and can be under half the real one."]}, "run_times": {"relaxation_and_ground_state": ["r²SCAN+rVV10 single point, 3 runs (3 atoms): from 6 s (800 k-points) to 11 s (648 k-points) on 4 vCPUs (Intel Xeon), summing to 24 s.", "r²SCAN+rVV10 relaxation (3 atoms, 294 k-points, 5 steps): 8 s on 4 vCPUs (AMD EPYC).", "r²SCAN+rVV10 single point with band energies, 2 runs (3 atoms, 384 k-points): 3 s (bands at 12 k-points) and 12 s (bands at 150 k-points) on 4 vCPUs.", "Together these used 3.1 vCPU-minutes."]}}